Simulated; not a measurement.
{"formula": "FePt12Zn3", "space_group": "P4/mmm", "property": "orbital make-up of the electronic states", "method": {"name": "r²SCAN, with Löwdin's projections of the states", "program": "our DFT code", "known_error": "In our tests on 61 crystals, our DFT code and VASP agreed within 0.05 eV on a centre and 1 point on a share nine times in ten, but another choice of orbitals often changes a share by 10 to 60% of itself, and typically moves a centre by 0.1 eV, or by 0.3 for an early metal's d and 0.7 for a metal's p."}, "notes": ["Our DFT code projects the states on free atoms' orbitals, made orthogonal by Löwdin's method, and our own script averages over energy, so counts and shares are approximate.", "A shell's centre is the mean energy of the middle 80% of its filled states, over all its element's atoms, and its marks are the means around their 10% and 90% points. Its count includes its share of the bonds, so a formally empty shell has one too.", "In our tests against measurement (in arXiv:1505.05245 and arXiv:2007.11150), r²SCAN put the d states of Zn and Cd 1.6 to 3.2 eV too high.", "Energies are from the Fermi level, and states are counted down to −12 eV, or −17 for Zn 3d. A shell may have gaps between its marks, so its centre is a mean and needn't be a level. Weight in a distant band can pull a mark far out, and the centre too.", "Densities of states are of both spins, and are converged to about 5%, except beside narrow peaks and in dips. Those at the Fermi level are averaged over about 0.1 eV, so beside a steep edge they take in its tail.", "The rest of the states lies in shells that aren't named, such as most elements' outer s, or in no orbital, as between the atoms. Most metals' empty p shells aren't projected on, so their neighbours' counts and shares take in part of that weight.", "These states are calculated without spin–orbit coupling, which would split Pt 5d.", "The remaining notes are on the crystal's structure and ground state.", "r²SCAN can give a metal moments that are too large, or that the real one lacks, and can choose the wrong order."], "caution": "The crystal's structure or ground state is in some doubt; see the notes after the results.", "structure": {"cell": {"a": 3.897, "c": 15.532}, "sites": [["Fe", "1a", 0, 0, 0], ["Pt", "1c", 0.5, 0.5, 0], ["Pt", "1d", 0.5, 0.5, 0.5], ["Pt", "2h", 0.5, 0.5, 0.249], ["Pt", "4i", 0, 0.5, 0.123], ["Pt", "4i", 0, 0.5, 0.3747], ["Zn", "1b", 0, 0, 0.5], ["Zn", "2g", 0, 0, 0.2505]], "relaxed_in": "r²SCAN", "starting_structure": "a calculated one from the Alexandria database"}, "values": {"filled_shells": {"Fe 3d": {"electrons_per_atom": 6.4, "centre_eV": -4.13, "lower_mark_eV": -6.1, "upper_mark_eV": -1.3}, "Pt 5d": {"electrons_per_atom": 9.0, "centre_eV": -3.44, "lower_mark_eV": -6.1, "upper_mark_eV": -1.1}, "Zn 3d": {"electrons_per_atom": 10.0, "centre_eV": -7.14, "lower_mark_eV": -7.5, "upper_mark_eV": -5.8}}, "states_at_the_fermi_level_per_eV_per_atom": 0.78, "mean_states_per_eV_per_atom_in_ranges_from_the_fermi_level": {"−1.5 to 0 eV": 0.9, "−0.3 to 0 eV": 0.73, "0 to 0.3 eV": 0.79, "0 to 1.5 eV": 0.5}, "shares_at_the_fermi_level_percent": {"Pt 5d": 78, "Fe 3d": 3, "the rest": 19}, "states_at_the_fermi_level_per_eV_per_atom_of_its_element": {"Fe 3d": 0.41, "Pt 5d": 0.81, "Zn 3d": 0.016}}, "ground_state": {"method": "r²SCAN", "program": "our DFT code", "energy_above_hull_meV_per_atom": 0, "magnetic_order": "antiferromagnetic", "kind_of_order_is_decided_in_this_method": false}, "notes_on_the_results": {"notes": ["Within 1.5 eV of the Fermi level the density of states, per eV and atom and averaged over about 0.1 eV, is highest (1.52) at the lower end of that range. Within 1.5 eV of the Fermi level it is lowest (0.17) at the upper end of that range.", "The remaining notes are on the crystal's structure and ground state.", "The magnetic order is undecided, since the lowest states are too close to rank with confidence."]}, "run_times": {"this_property": ["Our DFT code, r²SCAN single point with density of states (32 atoms, 243 k-points, 867-point k-mesh for the density of states, spin-polarised): 1.8 min on 16 vCPUs (AMD EPYC)."]}}